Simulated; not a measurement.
{"formula": "Ba3SrCa2S6", "space_group": "C2/m", "property": "electric field gradients and quadrupole couplings", "method": {"name": "r²SCAN+rVV10", "program": "dft", "known_error": "In our tests on 74 crystals, 83 quadrupole couplings of various elements lay typically 10% from the measured ones, and within 25% four times in five, though small ones can be far off."}, "notes": ["The gradients are for atoms at rest. Vzz is the tensor's principal value of largest size. A coupling is the size of eQVzz/h, for the isotope's tabulated quadrupole moment Q (Stone, IAEA, INDC(NDS)-0833, 2021). A site's number counts its element's sites in the structure's order.", "The remaining notes are on the crystal's structure and ground state.", "The gap in r²SCAN+rVV10 is typically 20 to 30% too narrow, by our tests."], "values": {"sites": {"Ba1": {"Vzz_1e21_V_per_m2": -5.74, "asymmetry": 0.06, "isotope": "137Ba", "quadrupole_coupling_size_MHz": 32.8, "highest_NQR_line_MHz": 16.4}, "Ba2": {"Vzz_1e21_V_per_m2": -4.86, "asymmetry": 0.15, "isotope": "137Ba", "quadrupole_coupling_size_MHz": 27.7, "highest_NQR_line_MHz": 13.9}, "Sr": {"Vzz_1e21_V_per_m2": 2.3, "asymmetry": 0.04, "isotope": "87Sr", "quadrupole_coupling_size_MHz": 17.0, "highest_NQR_line_MHz": 2.83}, "Ca": {"Vzz_1e21_V_per_m2": 0.53, "asymmetry": 0.07, "isotope": "43Ca", "quadrupole_coupling_size_MHz": 0.527, "highest_NQR_line_MHz": 0.113}, "S1": {"Vzz_1e21_V_per_m2": -0.95, "asymmetry": 0.11, "Vzz_axis": "along its bonds to Ba and Sr", "isotope": "33S", "quadrupole_coupling_size_MHz": 1.59, "highest_NQR_line_MHz": 0.796}, "S2": {"Vzz_1e21_V_per_m2": -0.97, "asymmetry": 0.17, "Vzz_axis": "along its bonds to Ba and Sr", "isotope": "33S", "quadrupole_coupling_size_MHz": 1.62, "highest_NQR_line_MHz": 0.814}}}, "structure": {"cell": {"a": 7.446, "b": 12.893, "c": 7.492, "beta": 109.36}, "sites": [["Ba", "2a", 0, 0, 0], ["Ba", "4g", 0, 0.3343, 0], ["Sr", "2d", 0, 0.5, 0.5], ["Ca", "4h", 0, 0.167, 0.5], ["S", "4i", 0.2341, 0, 0.726], ["S", "8j", 0.2463, 0.3293, 0.727]], "relaxed_in": "r²SCAN+rVV10", "starting_structure": "a calculated one from the Alexandria database"}, "ground_state": {"method": "r²SCAN+rVV10", "program": "dft", "energy_above_hull_meV_per_atom": 43, "magnetic_order": "none"}, "notes_on_the_results": {"notes": ["By Löwdin's projections, S1's p orbital along the axis of Vzz holds 1.63 electrons, and the two across it 1.63 each on average; S2's p orbital along the axis of Vzz holds 1.63 electrons, and the two across it 1.63 each on average. These counts move charge from anions to cations, so they compare only between sites with like neighbours, and to about 0.03 electron. In our tests an imbalance of under 0.2 electron followed the gradient poorly."]}, "run_times": {"this_property": ["r²SCAN+rVV10 single point with electric field gradients (12 atoms, 5×5×5 k-mesh): 9 s on 16 vCPUs (AMD EPYC).", "r²SCAN+rVV10 single point (12 atoms, 5×5×5 k-mesh): 13 s on 16 vCPUs (AMD EPYC).", "Together these used 5.9 vCPU-minutes."]}}